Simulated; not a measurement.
{"formula": "CsErS2", "space_group": "P6_3/mmc", "property": "band gap under pressure", "method": {"name": "r²SCAN+rVV10, from cells of slightly less and more volume with the shape and atoms relaxed, at 0 K", "program": "our DFT code", "known_error": "In our tests of r²SCAN on nine mostly stiff crystals without moments, the gap's dE/d ln V was on average 1.0 eV from the measured one and its dE/dP 7 meV per GPa, though a soft crystal's error per GPa can be many times that; none of those tests used our PAW files with 4f in the core."}, "notes": ["With 4f held in the core, the band edges are those of the other electrons, and the real crystal may have a 4f level between them.", "The remaining notes are on the crystal's structure and ground state.", "Er is calculated as trivalent, with its 4f electrons held in the core, so their moment and levels are left out. Its PAW file is pslibrary's, regenerated with an added f projector that was set by agreement with VASP.", "The gap in r²SCAN+rVV10 is usually too narrow, but the 4f levels that are left out, above all Pr's and Tb's, can really lie inside a wide gap, and make the real one narrower still."], "caution": "Some of these results are doubtful; see the notes after them.", "values": {"gap_slope_with_pressure_meV_per_GPa": -38.7, "gap_slope_with_log_volume_eV": 1.91, "least_direct_gap_slope_with_log_volume_eV": null, "hydrostatic_bulk_modulus_GPa": 49.4}, "structure": {"cell": {"a": 4.014, "c": 15.987}, "sites": [["Cs", "2c", "1/3", "2/3", 0.25], ["Er", "2a", 0, 0, 0], ["S", "4f", "1/3", "2/3", 0.5909]], "relaxed_in": "r²SCAN+rVV10", "starting_structure": "a calculated one from the Open Quantum Materials Database"}, "ground_state": {"method": "r²SCAN+rVV10", "program": "our DFT code", "energy_above_hull_meV_per_atom": 0, "band_gap_eV": 2.49, "magnetic_order_without_4f_moments": "none"}, "notes_on_the_results": {"notes": ["With 2% less and more volume (steps of 0.02 in ln V), and the shape and atoms relaxed, the pressure changes by +1.03 and −0.95 GPa, which is a bulk modulus of 49.4 GPa. Each 1% of volume changes a by 0.35% and c by 0.30%.", "The r²SCAN+rVV10 gap changes by −40 meV when squeezed and by +37 meV when stretched, so dE/d ln V is 1.91 eV and dE/dP is −38.7 meV per GPa.", "The least direct gap changes by −47 meV when squeezed and by +26 meV when stretched. Those make no single slope. The squeezed side alone gives a dE/d ln V of 2.34 eV and the stretched side 1.28, and neither counts as a result."]}, "run_times": {"this_property": ["Our DFT code, r²SCAN+rVV10 relaxation in a fixed cell, 5 runs (8 atoms, 243 k-points): from 6 s (1 step) to 10 s (3 steps) on 16 vCPUs (AMD EPYC), summing to 39 s.", "Our DFT code, r²SCAN+rVV10 single point with band energies, 3 runs (8 atoms, 72 k-points): from 9 s (bands at 25 k-points) to 11 s (bands at 27 k-points) on 4 vCPUs (AMD EPYC), summing to 30 s.", "Together these used 12 vCPU-minutes."]}}